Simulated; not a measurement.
{"formula": "TbMoO4F", "space_group": "P2_1/c", "property": "orbital make-up of the electronic states", "method": {"name": "r²SCAN, with Löwdin's projections of the states", "program": "our DFT code", "known_error": "In our tests on 61 crystals, our DFT code and VASP agreed within 0.05 eV on a centre and 1 point on a share nine times in ten, but another choice of orbitals often changes a share by 10 to 60% of itself, and typically moves a centre by 0.1 eV, or by 0.3 for an early metal's d and 0.7 for a metal's p."}, "notes": ["Our DFT code projects the states on free atoms' orbitals, made orthogonal by Löwdin's method, and our own script averages over energy, so counts and shares are approximate.", "A shell's centre is the mean energy of the middle 80% of its filled states, over all its element's atoms, and its marks are the means around their 10% and 90% points. Its count includes its share of the bonds, so a formally empty shell has one too.", "What a shell has below the lowest energy that is counted, as in the 2s bands of N, O and F, is left out, so its count can be short.", "Energies are from the valence-band top, and states are counted down to −12 eV. A shell may have gaps between its marks, so its centre is a mean and needn't be a level. Weight in a distant band can pull a mark far out, and the centre too.", "The shares of the highest filled and the lowest empty state are means over any states that are degenerate with them. Those within 0.3 eV can differ, since a flatter band nearby can outweigh that state.", "The rest of the states lies in shells that aren't named, such as most elements' outer s, or in no orbital, as between the atoms. Most metals' empty p shells aren't projected on, so their neighbours' counts and shares take in part of that weight.", "The d shell of Tb is wide enough to take in part of the neighbours' states, so its weight in the filled states can be too high.", "The remaining notes are on the crystal's structure and ground state.", "Tb is calculated as trivalent, with its 4f electrons held in the core, so their moment and levels are left out. Its PAW file is pslibrary's, regenerated with an added f projector that was set by agreement with VASP.", "Tb's filled 4f level can really lie above the anions' bands, and narrow the gap greatly.", "The gap in r²SCAN is usually too narrow, unless a real 4f level lies inside it."], "values": {"filled_shells": {"Tb 5d": {"electrons_per_atom": 1.1, "centre_eV": -2.93, "lower_mark_eV": -4.3, "upper_mark_eV": -1.0}, "Mo 4d": {"electrons_per_atom": 3.4, "centre_eV": -3.62, "lower_mark_eV": -4.3, "upper_mark_eV": -2.4}, "O 2p": {"electrons_per_atom": 4.7, "centre_eV": -1.89, "lower_mark_eV": -4.0, "upper_mark_eV": -0.4}, "F 2p": {"electrons_per_atom": 5.6, "centre_eV": -2.34, "lower_mark_eV": -3.7, "upper_mark_eV": -1.0}}, "shares_within_0.3_eV_of_the_valence_band_top_percent": {"O 2p": 95, "F 2p": 2, "Mo 4d": 1, "Tb 5d": 1, "the rest": 2}, "shares_within_0.3_eV_of_the_conduction_band_bottom_percent": {"Mo 4d": 56, "O 2p": 30, "Tb 5d": 9, "the rest": 4}, "shares_of_the_highest_filled_state_percent": {"O 2p": 97, "Mo 4d": 1, "Tb 5d": 1, "the rest": 2}, "shares_of_the_lowest_empty_state_percent": {"Mo 4d": 57, "O 2p": 25, "Tb 5d": 14, "F 2p": 1, "the rest": 4}}, "structure": {"cell": {"a": 5.217, "b": 12.321, "c": 6.674, "beta": 113.07}, "sites": [["Tb", "4e", 0.1386, 0.0516, 0.3], ["Mo", "4e", 0.422, 0.1432, 0.8706], ["O", "4e", 0.1931, 0.0657, 0.9614], ["O", "4e", 0.264, 0.6535, 0.4079], ["O", "4e", 0.3079, 0.2242, 0.2935], ["O", "4e", 0.495, 0.0693, 0.6644], ["F", "4e", 0.0453, 0.5987, 0.9622]], "relaxed_in": "r²SCAN", "starting_structure": "a calculated one from the Materials Project"}, "ground_state": {"method": "r²SCAN", "program": "our DFT code", "energy_above_hull_meV_per_atom": 0, "magnetic_order_without_4f_moments": "none"}, "run_times": {"this_property": ["Our DFT code, r²SCAN single point with density of states (28 atoms, 60 k-points, 540-point k-mesh for the density of states): 69 s on 16 vCPUs (AMD EPYC)."]}}